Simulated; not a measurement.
{"formula": "SrBi2Te4", "space_group": "R-3m", "property": "refractive index and optical absorption", "method": {"name": "r²SCAN+rVV10 by independent particles, moved to HSE06's gap, without excitons, local fields, phonons or spin–orbit coupling", "program": "dft", "known_error": "In our test on PbTe, whose gap spin–orbit coupling nearly closes, this method falsely made it a solar cell of 28% efficiency."}, "notes": ["Local fields would lower the index and the absorption most for light polarised perpendicular to its layers. In our tests on four layered semiconductors, that index less the one within the layers was 0.2 to 0.6 too high, so a large birefringence may be half the real one, and a small one many times too small or of the wrong sign. If p, d or f levels of Bi and Te form a band edge, spin–orbit coupling mixes them, which can brighten a weak or forbidden transition, though not one that parity forbids, and can shrink the spread between polarisations.", "The onsets share the error of HSE06's gap. In our tests on 56 compounds of Tl, Pb or Bi, HSE06 without spin–orbit coupling missed the measured gap by 0.5 eV on average, and was usually too wide.", "The remaining notes are on the crystal's structure and ground state.", "Without spin–orbit coupling, the gap in r²SCAN+rVV10 of a compound of Pb, Bi or Po can be far wider than the real one, as it is in PbTe and Bi₂Te₃.", "With spin–orbit coupling a gap in r²SCAN+rVV10 is usually too narrow, so it needn't be nearer the real one than the gap without."], "caution": "Some of these results are doubtful; see the notes after them.", "structure": {"cell": {"a": 4.482, "c": 43.178}, "sites": [["Sr", "3a", 0, 0, 0], ["Bi", "6c", 0, 0, 0.4273], ["Te", "6c", 0, 0, 0.1322], ["Te", "6c", 0, 0, 0.2864]], "relaxed_in": "r²SCAN+rVV10", "starting_structure": "a calculated one, made by putting other elements into a structure from the Materials Project or the Crystallography Open Database and relaxing it with the learned potential PET-OMat"}, "values": {"refractive_index_at_long_wavelengths": 3.75, "electronic_permittivity": 14.1, "refractive_index_at_589_nm": 4.98, "refractive_index_at_589_nm_by_polarisation": {"across c": 5.21, "along c": 4.54}, "birefringence_at_long_wavelengths": 0.247, "birefringence_at_589_nm": 0.673, "abbe_number": null, "onset_of_direct_absorption_at_1_per_μm_eV": 1.38, "onset_above_band_gap_eV": 0.26, "onset_of_direct_absorption_at_10_per_μm_eV": 1.82, "direct_absorption_at_589_nm_per_μm": 26, "efficiency_of_an_ideal_solar_cell_0.5_μm_thick_by_direct_absorption_percent": 26.0}, "ground_state": {"method": "r²SCAN+rVV10", "program": "dft", "energy_above_hull_meV_per_atom": 39, "magnetic_order": "none"}, "notes_on_the_results": {"notes": ["Spin–orbit coupling takes much of HSE06's gap, so this spectrum, which lacks it, may be far from the real one.", "Every transition is moved up by 0.21 eV, which makes the least direct gap 1.12 eV, as in HSE06. That is also its band gap.", "The transition across r²SCAN+rVV10's least direct gap, at Γ, is weak: its Kane energy 2|p|²/m is 0.32 eV, as a mean over polarisations (0.00 across c and 0.95 along c). The first transition at that point whose mean Kane energy is 1 eV or more lies 0.46 eV higher.", "Some polarisation reaches 1 per μm at 1.35 eV, and at 1.47 eV all of them do, a spread of 0.12 eV. By axis, it is first reached at 1.47 eV across c and 1.35 eV along c.", "Up to 8 eV, the mean ε₂, smoothed, has a peak of 30 at 3.3 eV.", "Light of 589 nm lies above the direct gap, so the index there is the real part of a complex one, which we haven't tested and which can change fast with the wavelength. The mean index doesn't rise from 656 nm to 486, where it is 4.94 and 4.92, so it has no Abbe number.", "Sunlight (AM1.5G) offers 43.9 mA/cm² above the band gap of 1.12 eV, of which a film 500 nm thick on a mirror, with no reflection at its front, absorbs 34.5. With only the radiative loss of a perfect absorber with that gap, a film's efficiency would be 26.0%.", "Spin–orbit coupling, which is left out, narrows the least direct gap by 1.04 eV, and may move the onsets by as much. A solar cell's efficiency could be far from this one.", "Spin–orbit coupling may invert these bands, which would make this spectrum's edge false."]}, "run_times": {"this_property": ["HSE06 single point with band energies (7 atoms, 100 k-points, bands at 1 k-point): 34 s on 16 vCPUs (AMD EPYC).", "r²SCAN+rVV10 single point with independent-particle optics, 2 runs (7 atoms, 128 k-points): 29 s (1 k-point for the optics, 18 empty bands) and 17 min (48 empty bands) on 4 vCPUs (AMD EPYC).", "Together these used 79 vCPU-minutes."]}}